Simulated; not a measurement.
{"material": "amorphous Hf₆₀Mg₂₃Ti₁₂Si₅ oxide", "family": "amorphous high-κ oxides", "design": {"base": "Hf", "second": "Si", "second_percent": 5, "third": "Mg", "third_percent": 23, "fourth": "Ti", "fourth_percent": 12, "nitrogen": 0}, "nominal_atomic_percent": {"Hf": 21.66, "Mg": 8.3, "O": 63.9, "Si": 1.81, "Ti": 4.33}, "method": "The learned potential PET-MAD-S 1.6 cooled 6 melts of about 99 atoms (starting temperature 3700 to 4300 K) at 82 to 94 K/ps, with its pressure corrected to DFT's, to 45% of their starting temperature, and then to 300 K in a few ps. r²SCAN+rVV10 then relaxed each glass's atoms and volume at 0 K. Springs kept the hot anions from pairing. So fast a quench leaves more disorder than a real glass has, and the composition may really crystallise or unmix. VASP then calculated the cells in r²SCAN+rVV10 at one k-point, without spin. A cell counts as relaxed if no force is over 0.15 eV/Å. A learned potential proposes how the ions follow a strain or a field, and directions in which it slides are pinned. That can leave one cell's modulus a fifth too high. The moduli are Voigt's averages, an upper bound. Neighbours are counted within 1.32 times the cation's usual distance to its three nearest anions, and their means are over the cations. The mean bond length averages each kind of bond's median. The formation energy is from the elements' crystals and molecules, whose runs had their own cutoff and k-meshes, with no correction. The electrons' responses are plain r²SCAN's. The spectrum is of independent electrons on a finer mesh, with the empty bands raised by HSE06's shift. Tauc's line is fitted where α is 30,000 to 200,000 per cm, and no gap is given where it ends well below the cells' lowest transitions. The index is at 633 nm, from ε∞ in a finite field, with that spectrum's dispersion.", "check_against_measurements": {"summary": "Against measurements on dense films and bulk glasses of oxides and oxynitrides, this method's mean error, and its root-mean-square error in a change, were: density 1% low and 5% (45 cases); Young's modulus 18% low and 21% (29 cases); index 1% high and 3% (34 cases); dielectric constant κ 3% low and 37% (76 cases); Tauc gap 13% low and 23% (31 cases, and 1 with no value). Over amorphous materials of all sorts, they were 1% high and 2% for 50 bond lengths, and 1% high and 13% for 53 coordination numbers. No formation energy or thermal conductivity was compared.", "properties": {"density": {"bar": "met", "least_change_taken_as_resolved": "12%"}, "Young's modulus": {"bar": "missed, with an error in a change of 21% (23% among films), against a bar of 11% and 64% for predicting no change", "least_change_taken_as_resolved": "26%"}, "refractive index": {"bar": "missed, with an error in a change of 4.1% among films, against a bar of 3.5% and 19% for predicting no change", "least_change_taken_as_resolved": "7%"}, "dielectric constant κ": {"bar": "missed, with an error in a change of 37% (45% among films), against a bar of 15% and 90% for predicting no change", "least_change_taken_as_resolved": "57%"}, "Tauc gap": {"bar": "missed, with an error in a change of 23%, against a bar of 9% and 39% for predicting no change", "least_change_taken_as_resolved": "26%"}, "mean bond length": {"bar": "missed, with an error in a change of 2.7% among films, against a bar of 2% and 22% for predicting no change", "least_change_taken_as_resolved": "4%"}, "mean coordination number": {"bar": "missed, with an error in a change of 13% (15% among films), against a bar of 10% and 69% for predicting no change", "least_change_taken_as_resolved": "17%"}}}, "density_g_per_cm3": {"mean": 7.441, "standard_error": 0.058, "cells": 6}, "youngs_modulus_gpa": {"mean": 138.743, "standard_error": 4.607, "cells": 6}, "refractive_index": {"mean": 2.029, "standard_error": 0.011, "cells": 4}, "static_dielectric_constant": {"mean": 18.968, "standard_error": 1.39, "cells": 4}, "mean_coordination": {"mean": 5.879, "standard_error": 0.037, "cells": 6}, "mean_bond_length_angstrom": {"mean": 2.055, "standard_error": 0.004, "cells": 6}, "formation_energy_ev_per_atom": {"mean": -3.508, "standard_error": 0.004, "cells": 6}, "reuss_lower_bound_on_youngs_modulus_gpa": 118.527, "neighbours": {"Hf": {"O": {"number": 6.383, "median_distance_angstrom": 2.105}}, "Mg": {"O": {"number": 5.388, "median_distance_angstrom": 2.046}}, "O": {"Hf": {"number": 2.156, "median_distance_angstrom": 2.105}, "Mg": {"number": 0.697, "median_distance_angstrom": 2.046}, "Si": {"number": 0.116, "median_distance_angstrom": 1.636}, "Ti": {"number": 0.351, "median_distance_angstrom": 1.901}}, "Si": {"O": {"number": 4.0, "median_distance_angstrom": 1.636}}, "Ti": {"O": {"number": 5.115, "median_distance_angstrom": 1.901}}}, "spectrum": {"note": "Near and below the gap it includes the defect states that so fast a quench leaves.", "photon_energy_ev": [3.3, 3.8, 4.3, 4.8, 5.3, 5.8, 6.3, 6.8, 7.3], "epsilon_2": [0.0, 0.0, 0.0, 0.049, 0.507, 1.036, 1.443, 2.007, 3.068]}, "notes_on_the_results": {"remarks": ["HSE06's highest filled and lowest empty levels at Γ, which may be a defect's, lie 4.58, 4.74, 4.66, 4.87 eV apart in the cells. It puts the six levels on each side of the gap 1.25 eV further apart, on average, than r²SCAN does.", "Tauc's line is fitted to the cells' mean r²SCAN spectrum of independent electrons, raised by that much, where α is 30,000 to 200,000 cm⁻¹. α first reaches 10,000 cm⁻¹ at 4.90 eV and 100,000 cm⁻¹ at 5.60 eV.", "The cells' own indices are 2.041, 2.015, 2.052, 2.006, and those cells' mean density is 7.440 g/cm³."]}, "run_times": ["melt and quench on the learned potential PET-MAD-S 1.6 (with VASP's single points, to correct its pressure), 6 runs (97 to 102 atoms): 5,186 to 7,651 s each on 4 vCPUs (AMD EPYC).", "r²SCAN+rVV10 relaxation in VASP, 6 runs (97 to 102 atoms): 378 to 1,944 s each on 16 vCPUs (AMD EPYC, Intel Xeon).", "r²SCAN response to a field in VASP, 4 runs (97 to 102 atoms): 788 to 1,543 s each on 16 vCPUs (AMD EPYC, Intel Xeon).", "r²SCAN+rVV10 force constants in VASP, 4 runs (97 to 102 atoms): 748 to 961 s each on 16 vCPUs (AMD EPYC).", "r²SCAN+rVV10 elastic constants in VASP, 6 runs (97 to 102 atoms): 802 to 1,901 s each on 16 vCPUs (AMD EPYC, Intel Xeon).", "HSE06 levels in VASP, 4 runs (97 to 102 atoms): 127 to 224 s each on 16 vCPUs (AMD EPYC, Intel Xeon).", "r²SCAN optical spectrum in VASP, 4 runs (97 to 102 atoms): 466 to 916 s each on 16 vCPUs (AMD EPYC, Intel Xeon)."]}